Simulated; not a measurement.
{"formula": "Hf3Zn3C", "space_group": "Fd-3m", "property": "phonon spectrum", "method": {"name": "harmonic phonons by finite displacements in r²SCAN", "program": "The DFT code for the forces and phonopy 4.13 for the interpolation, with our own scripts for the force constants and sums", "known_error": "In our tests on crystals that r²SCAN makes metals without moments, the entropy at 298 K was typically 2% from the measured one and at worst 13% too low (13 crystals), the highest optical frequency at Γ, without any longitudinal shift, typically 4% and at worst 14% (14), and the zone's boundary wasn't tested."}, "notes": ["The force constants are from frozen waves at 3 distinct wavevectors, on a superlattice that is at least 17 Å across.", "The electrons are smeared by 0.15 eV, which weakens any anomaly that comes from the Fermi surface.", "The sums over the modes are given whether or not the crystal survives to each temperature, and leave out anharmonicity, thermal expansion and the electrons' part.", "The k-points can move a metal's low modes far: in our tests a denser mesh raised one by half in one metal, and made a large imaginary one real in another.", "An instability that the Fermi surface causes between the calculated wavevectors could be missed, as could a weak one to a uniform strain.", "The Debye temperature is that of a Debye spectrum with the same mean frequency, and can lie far from the usual one, which rests on the sound waves.", "The dispersion's lines are in the reciprocal axes of the conventional cell, and run from Γ up to the wave that doubles the primitive cell. A point with * is interpolated, which is least sure for the lowest branches, and can make a real mode imaginary.", "The values leave out spin–orbit coupling."], "structure": {"origin_choice": 2, "cell": {"a": 12.036}, "sites": [["Hf", "48f", 0.4354, 0.125, 0.125], ["Zn", "16c", 0, 0, 0], ["Zn", "32e", 0.206, 0.206, 0.206], ["C", "16d", 0.5, 0.5, 0.5]], "relaxed_in": "r²SCAN", "starting_structure": "a calculated one from the Materials Project"}, "values": {"has_imaginary_modes": false, "highest_frequency_cm-1": 595, "optical_frequencies_at_gamma_cm-1": [80, 80, 88, 88, 103, 103, 103, 106, 106, 106, 110, 110, 110, 110, 110, 110, 119, 119, 120, 120, 120, 121, 121, 121, 122, 122, 122, 128, 128, 128, 131, 131, 131, 133, 134, 148, 148, 148, 151, 151, 151, 154, 157, 157, 157, 159, 159, 159, 161, 161, 166, 166, 166, 176, 176, 176, 180, 180, 180, 186, 186, 186, 188, 193, 193, 222, 222, 222, 222, 503, 503, 503, 513, 513, 513, 588, 588, 592, 592, 592, 595], "frequencies_at_zone_boundary_cm-1": {"L": [62, 62, 62, 62, 76, 76, 86, 93, 93, 93, 95, 95, 97, 112, 112, 112, 114, 114, 116, 118, 118, 118, 119, 119, 122, 122, 122, 123, 128, 129, 129, 132, 132, 133, 134, 134, 134, 137, 139, 145, 145, 145, 145, 146, 150, 153, 153, 153, 157, 159, 159, 162, 162, 167, 175, 175, 175, 175, 176, 176, 181, 182, 182, 183, 183, 184, 191, 191, 221, 222, 222, 222, 501, 501, 516, 535, 551, 551, 557, 560, 560, 588, 588, 589], "X": [66, 66, 67, 67, 76, 76, 84, 84, 89, 89, 98, 98, 104, 104, 108, 108, 116, 116, 119, 119, 120, 120, 120, 120, 127, 127, 128, 128, 128, 128, 132, 132, 132, 132, 135, 135, 135, 135, 136, 136, 145, 145, 146, 146, 152, 152, 154, 154, 157, 157, 157, 157, 165, 165, 170, 170, 177, 177, 179, 179, 183, 183, 185, 185, 187, 187, 190, 190, 221, 221, 221, 221, 503, 503, 539, 539, 547, 547, 562, 562, 563, 563, 590, 590]}, "dispersion_cm-1": {"(ζ, 0, 0)": {"ζ = 0": [0, 0, 0, 80, 80, 88, 88, 103, 103, 103, 106, 106, 106, 110, 110, 110, 110, 110, 110, 119, 119, 120, 120, 120, 121, 121, 121, 122, 122, 122, 128, 128, 128, 131, 131, 131, 133, 134, 148, 148, 148, 151, 151, 151, 154, 157, 157, 157, 159, 159, 159, 161, 161, 166, 166, 166, 175, 175, 175, 180, 180, 180, 186, 186, 186, 188, 193, 193, 222, 222, 222, 222, 503, 503, 503, 513, 513, 513, 588, 588, 592, 592, 592, 595], "ζ = 1/2*": [38, 38, 63, 77, 79, 81, 87, 87, 89, 93, 101, 101, 108, 109, 109, 109, 109, 115, 115, 119, 120, 120, 120, 120, 120, 123, 123, 125, 127, 127, 129, 131, 131, 133, 133, 135, 135, 140, 140, 143, 146, 146, 149, 149, 152, 153, 153, 156, 156, 160, 160, 162, 162, 168, 168, 174, 174, 176, 176, 178, 180, 180, 184, 186, 186, 187, 191, 192, 221, 222, 222, 222, 503, 503, 515, 522, 522, 530, 580, 580, 580, 582, 590, 591], "ζ = 1": [66, 66, 67, 67, 76, 76, 84, 84, 89, 89, 98, 98, 104, 104, 108, 108, 116, 116, 119, 119, 120, 120, 120, 120, 127, 127, 128, 128, 128, 128, 132, 132, 132, 132, 135, 135, 135, 135, 136, 136, 145, 145, 146, 146, 152, 152, 154, 154, 157, 157, 157, 157, 165, 165, 170, 170, 177, 177, 179, 179, 183, 183, 185, 185, 187, 187, 190, 190, 221, 221, 221, 221, 503, 503, 539, 539, 547, 547, 562, 562, 563, 563, 590, 590]}, "(ζ, ζ, 0)": {"ζ = 0": [0, 0, 0, 80, 80, 88, 88, 103, 103, 103, 106, 106, 106, 110, 110, 110, 110, 110, 110, 119, 119, 120, 120, 120, 121, 121, 121, 122, 122, 122, 128, 128, 128, 131, 131, 131, 133, 134, 148, 148, 148, 151, 151, 151, 154, 157, 157, 157, 159, 159, 159, 161, 161, 166, 166, 166, 175, 175, 175, 180, 180, 180, 186, 186, 186, 188, 193, 193, 222, 222, 222, 222, 503, 503, 503, 513, 513, 513, 588, 588, 592, 592, 592, 595], "ζ = 1/2*": [52, 53, 75, 75, 75, 80, 81, 81, 92, 94, 94, 96, 106, 107, 109, 112, 115, 115, 115, 117, 119, 119, 121, 122, 123, 123, 124, 124, 128, 129, 129, 130, 133, 133, 133, 134, 137, 139, 140, 142, 145, 145, 146, 147, 148, 152, 153, 156, 156, 158, 159, 162, 163, 170, 170, 173, 175, 175, 176, 178, 178, 182, 183, 184, 185, 186, 191, 191, 221, 222, 222, 222, 502, 508, 522, 524, 529, 552, 555, 577, 579, 580, 583, 589], "ζ = 1": [66, 66, 67, 67, 76, 76, 84, 84, 89, 89, 98, 98, 104, 104, 108, 108, 116, 116, 119, 119, 120, 120, 120, 120, 127, 127, 128, 128, 128, 128, 132, 132, 132, 132, 135, 135, 135, 135, 136, 136, 145, 145, 146, 146, 152, 152, 154, 154, 157, 157, 157, 157, 165, 165, 170, 170, 177, 177, 179, 179, 183, 183, 185, 185, 187, 187, 190, 190, 221, 221, 221, 221, 503, 503, 539, 539, 547, 547, 562, 562, 563, 563, 590, 590]}, "(ζ, ζ, ζ)": {"ζ = 0": [0, 0, 0, 80, 80, 88, 88, 103, 103, 103, 106, 106, 106, 110, 110, 110, 110, 110, 110, 119, 119, 120, 120, 120, 121, 121, 121, 122, 122, 122, 128, 128, 128, 131, 131, 131, 133, 134, 148, 148, 148, 151, 151, 151, 154, 157, 157, 157, 159, 159, 159, 161, 161, 166, 166, 166, 175, 175, 175, 180, 180, 180, 186, 186, 186, 188, 193, 193, 222, 222, 222, 222, 503, 503, 503, 513, 513, 513, 588, 588, 592, 592, 592, 595], "ζ = 1/4*": [34, 34, 56, 78, 78, 83, 83, 95, 95, 97, 100, 100, 100, 110, 110, 111, 112, 114, 114, 120, 120, 120, 121, 121, 121, 121, 122, 123, 127, 127, 128, 128, 130, 132, 133, 135, 135, 138, 145, 146, 146, 146, 148, 148, 154, 154, 154, 154, 158, 160, 160, 161, 161, 166, 171, 171, 175, 175, 175, 181, 181, 181, 181, 184, 184, 187, 192, 192, 221, 222, 222, 222, 502, 502, 514, 514, 526, 526, 580, 581, 581, 589, 589, 591], "ζ = 1/2": [62, 62, 62, 62, 76, 76, 86, 93, 93, 93, 95, 95, 97, 112, 112, 112, 114, 114, 116, 118, 118, 118, 119, 119, 122, 122, 122, 123, 128, 129, 129, 132, 132, 133, 134, 134, 134, 137, 139, 145, 145, 145, 145, 146, 150, 153, 153, 153, 157, 159, 159, 162, 162, 167, 175, 175, 175, 175, 176, 176, 181, 182, 182, 183, 183, 184, 191, 191, 221, 222, 222, 222, 501, 501, 516, 535, 551, 551, 557, 560, 560, 588, 588, 589]}}, "density_of_states": {"bin_width_cm-1": 40, "percent_of_modes": [0, 7, 19, 34, 21, 5, 0, 0, 0, 0, 0, 0, 3, 5, 6]}, "mean_frequency_cm-1": 198, "mean_frequency_by_element_cm-1": {"Hf": 123, "Zn": 157, "C": 542}, "debye_temperature_of_the_mean_frequency_K": 379, "widest_gap_cm-1": 279, "branch_groups": [{"branches": 68, "range_cm-1": [0, 193], "kinetic_energy_percent": {"Hf": 53, "Zn": 47}}, {"branches": 4, "range_cm-1": [221, 222], "kinetic_energy_percent": {"Zn": 99}}, {"branches": 12, "range_cm-1": [501, 595], "kinetic_energy_percent": {"C": 98}}], "zero_point_energy_meV_per_atom": 36.8, "vibrational_free_energy_meV_per_atom": {"50 K": 36, "100 K": 33, "200 K": 14, "298 K": -14, "600 K": -144, "1000 K": -374}, "vibrational_entropy_J_per_K_mol_atoms": {"50 K": 3.0, "100 K": 11.0, "200 K": 23.7, "298 K": 32.3, "600 K": 48.8, "1000 K": 61.3}, "isochoric_heat_capacity_J_per_K_mol_atoms": {"50 K": 7.2, "100 K": 15.5, "200 K": 20.7, "298 K": 22.6, "600 K": 24.3, "1000 K": 24.7}, "isochoric_specific_heat_at_298_K_J_per_g_K": 0.213, "mean_on_site_force_constant_N_per_m": {"Hf": 181, "Zn": 101, "C": 211}, "rms_displacement_along_one_axis_at_298_K_Å": {"Hf": 0.063, "Zn": 0.077, "C": 0.067}, "rms_displacement_along_one_axis_at_0_K_Å": {"Hf": 0.029, "Zn": 0.042, "C": 0.053}}, "ground_state": {"method": "r²SCAN", "program": "dft", "energy_above_hull_meV_per_atom": 0, "magnetic_order": "none"}, "notes_on_the_results": {"notes": ["The zone's boundary is listed only where a wave doubles the cell. The softest mode there has 86% of its kinetic energy on Hf and 12% on Zn, and moves the atoms mostly across the wavevector."]}, "run_times": {"this_property": ["r²SCAN single point, 26 runs: from 22 s (28 atoms, 6×6×6 k-mesh) to 10 min (56 atoms, 108 k-points) on 16 vCPUs, summing to 2.0 h.", "phonopy, phonon spectrum and thermal properties from given force constants (28 atoms): 3 s on 4 vCPUs (AMD EPYC).", "phonopy, phonon density of states from given force constants (28 atoms): 3 s on 4 vCPUs (AMD EPYC).", "phonopy, phonon dispersion from given force constants (28 atoms): 3 s on 4 vCPUs (AMD EPYC).", "Together these used 31 vCPU-hours."]}}